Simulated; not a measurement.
{"formula": "Fe6NiPt5", "space_group": "Immm", "property": "Bader charges", "method": {"name": "r²SCAN, with Bader's analysis of the density", "program": "our DFT code", "known_error": "In our tests on over 100 crystals, our DFT code's and VASP's mean charges of an element differed by 0.01 e in the median, and by about 0.3 e at most, in perchlorates, where our DFT code's match a calculation with all the electrons."}, "notes": ["Sites are numbered by element in the order of the structure's list, and are given only where an element's atoms differ by 0.05 e or more.", "A Bader charge is not an oxidation state: in a salt it's usually smaller, and in an alloy it also counts how the atoms share the space.", "Our own script averages the atoms' charges, and gives any maximum of the density on a bond between two like atoms of a non-metal or metalloid to those atoms.", "Electrons between the atoms, as in an electride, count as an atom's unless the density has a maximum there.", "The values leave out spin–orbit coupling.", "The remaining notes are on the crystal's structure and ground state.", "r²SCAN puts the magnetic metals Cr, Fe and Co too low in energy beside many of their compounds, so one that has been made can seem unstable, most of all where that element is among its competing phases.", "r²SCAN can give a metal moments that are too large, or that the real one lacks, and can choose the wrong order."], "values": {"mean_charges_e": {"Fe": 0.71, "Ni": -0.03, "Pt": -0.84}, "charges_of_unlike_sites_e": {"Pt1": -0.78, "Pt2": -0.94, "Pt3": -0.78}, "mean_basin_volumes_Å3": {"Fe": 10.2, "Ni": 11.6, "Pt": 17.8}}, "structure": {"cell": {"a": 3.809, "b": 7.429, "c": 11.453}, "sites": [["Fe", "4g", 0, 0.2462, 0], ["Fe", "8l", 0, 0.2527, 0.3363], ["Ni", "2b", 0, 0.5, 0.5], ["Pt", "2c", 0.5, 0.5, 0], ["Pt", "4i", 0, 0, 0.1601], ["Pt", "4j", 0.5, 0, 0.3313]], "relaxed_in": "r²SCAN", "starting_structure": "a calculated one from the Alexandria database"}, "ground_state": {"method": "r²SCAN", "program": "our DFT code", "energy_above_hull_meV_per_atom": 8, "magnetic_order": "ferromagnetic"}, "run_times": {"this_property": ["Our DFT code, r²SCAN single point with Bader charges (12 atoms, 540 k-points, spin-polarised): 55 s on 16 vCPUs (AMD EPYC)."]}}